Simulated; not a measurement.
{"formula": "TiSnF6", "space_group": "C2/c", "property": "dielectric response", "method": {"name": "r²SCAN perturbation theory, at 0 K", "program": "dft"}, "notes": ["The indices and the reflectance, at normal incidence, hold well below the gap and above the vibrations, and the polarisability is by Clausius and Mossotti's relation. A single permittivity is a mean over directions, and the single index and the reflectance follow from the mean electronic permittivity. The principal indices are listed lowest first, and the birefringence is their spread.", "Tensors have x along a and y in the plane of a and b, and a Born tensor is that of the atom at its site's listed position, with a row for each direction of the field. An element's sites are numbered in the structure's order.", "The listed frequencies are harmonic, at Γ and transverse, with each degenerate set given once. Stability away from Γ wasn't calculated.", "The values leave out spin–orbit coupling.", "The remaining notes are on the crystal's structure and ground state.", "The gap of a halide in r²SCAN is typically 25 to 35% too narrow, by our tests."], "caution": "Some of these results are doubtful; see the notes after them.", "structure": {"cell": {"a": 9.748, "b": 5.015, "c": 9.907, "beta": 103.46}, "sites": [["Ti", "4c", 0.25, 0.25, 0], ["Sn", "4e", 0, 0.2419, 0.25], ["F", "8f", 0.0925, 0.417, 0.8781], ["F", "8f", 0.1435, 0.0523, 0.4975], ["F", "8f", 0.1868, 0.3753, 0.1545]], "relaxed_in": "r²SCAN", "starting_structure": "a guess, made by putting other elements into another crystal's structure, and relaxing or resizing it with learned potentials"}, "values": {"static_permittivity": null, "electronic_permittivity": 3.01, "ionic_permittivity": null, "refractive_index": 1.73, "principal_refractive_indices": [1.694, 1.745, 1.764], "birefringence": 0.07, "reflectance_below_the_gap": 0.072, "electronic_polarisability_Å3_per_formula_unit": 11.3, "static_permittivity_tensor": null, "electronic_permittivity_tensor": [[3.1, 0, -0.03], [0, 2.87, 0], [-0.03, 0, 3.06]], "born_charges_e": [{"site": "Ti", "mean": 5.1, "tensor": [[5.27, 0.04, -0.55], [-0.07, 4.91, -0.38], [0.48, 0.43, 5.12]]}, {"site": "Sn", "mean": 3.42, "tensor": [[3.51, 0, 0.24], [0, 3.18, 0], [-0.35, 0, 3.58]]}, {"site": "F1", "mean": -1.48, "tensor": [[-1.23, 0.79, -0.79], [0.72, -1.67, 0.93], [-0.84, 1.02, -1.54]]}, {"site": "F2", "mean": -1.33, "tensor": [[-1.19, 0.78, -0.22], [0.72, -1.66, 0.3], [-0.33, 0.41, -1.13]]}, {"site": "F3", "mean": -1.45, "tensor": [[-1.97, -0.09, 1.16], [0, -0.72, -0.21], [1.1, -0.2, -1.67]]}], "infrared_active_frequencies_cm-1": [39, 74, 81, 85, 90, 129, 133, 154, 173, 179, 179, 212, 259, 276, 276, 282, 315, 317, 443, 475, 495, 586, 593, 638], "permittivity_that_each_adds": null, "other_optical_frequencies_cm-1": [35, 75, 77, 88, 94, 139, 146, 166, 189, 260, 261, 276, 283, 291, 305, 422, 432, 487, 493, 608, 611], "highest_polar_longitudinal_frequency_cm-1": 696}, "ground_state": {"method": "r²SCAN", "program": "dft", "energy_above_hull_meV_per_atom": 7, "magnetic_order": "none"}, "notes_on_the_results": {"notes": ["The static permittivity is too unsure to count as a result. It rests on a polar vibration so soft, at 39 cm⁻¹, that a small error in the forces would change it by more than a fifth. As calculated, the static permittivity would be 13.0 along b, and from 35.8 to 110 in the plane of a and c, with a mean of 52.9. The polar vibrations' mean frequency, weighted by what each adds and taken over inverse squares, is only roughly 46 cm⁻¹.", "The lowest optical vibration's kinetic energy is 56% F and 44% Sn, and the highest one's 56% F and 44% Ti.", "The structure's symmetry forbids piezoelectricity.", "The remaining notes are on the crystal's structure and ground state.", "The crystal lies 7 meV per atom above another structure of this formula, one from our own calculations in space group P-1."], "on_the_method": {"known_error": "In our tests against measurements, in r²SCAN, electronic permittivities under 5, in transition metals' compounds, were typically 10% off (4 crystals)."}}, "run_times": {"this_property": ["r²SCAN DFPT Γ-point phonons, permittivity and Born charges with their ground state (16 atoms, 50 k-points, further k-points of its own for the field's response): 71 s on 16 vCPUs (Intel Xeon)."]}}